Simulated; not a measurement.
{"material": "P-62m Pd₂Ge(10-10) on R32 Ni₃S₂(01-12)", "family": "joints between two conductors", "design": {"substrate": "Ni3S2", "film": "Pd2Ge", "fit": 1}, "method": "One abrupt interface between two stoichiometric slabs in vacuum, at 0 K, with the film strained to the substrate. Indices are on the axes of each space group's standard setting. Each crystal was relaxed beforehand in r²SCAN+rVV10 in VASP. The learned potential PET-MAD ranked its faces and endings, and with D3 chose the arrangement, and but for magnetic metals and some other magnets set the film's thinning and inner displacements and each slab's far face, which DFT holds as they are. r²SCAN+rVV10 in our DFT code (PAW, 480 eV, dipole correction) relaxed up to 6 Å on each side of the interface, and the same atoms of each slab alone, for up to three pairs of endings. The values are those of the pair whose joined cell has the lowest energy in that DFT, once their unlike far faces are allowed for. The joined cells have the same atoms, and what one far face costs more than another is taken from single points of the same method, on slabs as wide as one repeat of the ending, which have those far faces, as the potential relaxed them, under the same top.", "check_against_measurements": {"summary": "The works were compared with published values for 30 pairs. The 6 pairs of solid elements, whose values rest on estimated surface energies, were 0.27 J/m² off (root mean square), but the 24 of a metal on a carbide, nitride or boride, mostly measured as liquid drops and then raised by 28% (the median by which the solid metals' calculated surface energies exceed their liquids' measured surface tensions), were 1.3 J/m² too high on average, and their differences hardly beat predicting none (1.15 against 1.26 J/m²). The work functions of 41 faces, nearly all of elements, were 0.31 eV off, and 0.11 eV too low on average. Works between other compounds, and the distance, are unchecked. About a fifth of the library was added after this comparison: most of its magnets, ordered alloys and semimetals, every crystal of over 24 atoms, and those with Pr, Nd or a noble gas.", "properties": {"work of separation": {"bar": "missed, with an error in a change of 1.18 J/m², against a bar of 0.45 and 1.44 for predicting no change", "least_change_taken_as_resolved": "1.45 J/m²"}, "contact potential": {"bar": "missed, with an error in a change of 0.41 eV, against a bar of 0.30 and 0.82 for predicting no change", "least_change_taken_as_resolved": "0.45 eV"}}}, "warnings": ["Nothing tests how far the two crystals would react in time, or whether this interface could be grown. Other faces, endings or oxygen contents can give very different values."], "caution": "Some of these results are doubtful; see the notes after them.", "substrate": {"formula": "Ni3S2", "space_group": "R32", "lattice_lengths_A": [5.659, 5.659, 7.032], "face": "(01-12)", "cells_in_the_ending": 1, "outer_planes_before_relaxing": "Ni, Ni at 0.7 Å, S₂ at 1.4 Å, Ni at 2.1 Å", "on_the_relaxed_bare_face": "each element's outermost atom lies at a depth of 0.0 Å for Ni and 0.2 Å for S", "bare_work_function_eV": null}, "film": {"formula": "Pd2Ge", "space_group": "P-62m", "lattice_lengths_A": [6.668, 6.668, 3.485], "face": "(10-10)", "cells_in_the_ending": 1, "outer_planes_before_relaxing": "Pd₂Ge, Pd at 1.5 Å, Ge at 1.9 Å, Pd at 2.3 Å", "on_the_relaxed_bare_face": "each element's outermost atom lies at a depth of 0.0 Å for Ge and 0.1 Å for Pd", "note": "The lattice lengths are the unstrained crystal's, and the bare levels the strained film's.", "bare_work_function_eV": 4.71}, "fit": "5 cells of Pd₂Ge(10-10) on 5 of Ni₃S₂(01-12), in 113.8 Å² and 215 atoms; the film is strained by +2.1% and −4.1% in the plane and +1.7% along its normal", "values": {"work_of_separation_J_per_m2": null, "shortest_distance_across_A": 2.3, "contact_potential_eV": null}, "standard_errors": {"contact_potential_eV": null, "shortest_distance_across_A": 0.02}, "definitions": {"work_of_separation_J_per_m2": "The energy to part the interface into two relaxed slabs, with the film still strained.", "shortest_distance_across_A": "The shortest distance between an atom of the substrate and one of the film.", "contact_potential_eV": "The film's work function less the substrate's, on the bare faces that join.", "standard_errors": "Rough allowances for tied endings, a field in a slab, charge in r²SCAN's bands or a semimetal's gap on the k-mesh. They aren't statistical, and leave out the method's own error."}, "search": ["Ni₃S₂ ends, before relaxing and in one cell of its face, in Ni, Ni at 0.7 Å, S₂ at 1.4 Å, Ni at 2.1 Å", "Pd₂Ge ends, before relaxing and in one cell of its face, in Pd₂Ge, Pd at 1.5 Å, Ge at 1.9 Å, Pd at 2.3 Å"], "other_endings": null, "bonding": "shortest distance across 2.30 Å (Ge–Ni, the film's atom first); contacts within 1.17 times their covalent radii and 0.7 Å of both atoms' shortest: Ge–Ni 7.0 per nm² at 2.30–2.58 Å, Pd–Ni 19.3 per nm² at 2.42–3.06 Å, Pd–S 0.9 per nm² at 2.79 Å", "structure": {"cell_A": [[-8.043, 5.659, 0.0], [-4.021, -11.319, 0.0], [0.0, 0.0, 38.4]], "symbols": "Ni S S Ni Ni Ni S S Ni Ni Ni S S Ni Ni Ni S S Ni Ni Ni S S Ni Ni Ni S S Ni Ni Ni S S Ni Ni Ni S S Ni Ni Ni S S Ni Ni Ni S S Ni Ni Ni S S Ni Ni Ni S S Ni Ni Ni S S Ni Ni Ni S S Ni Ni Ni S S Ni Ni Ni S S Ni Ni Ni S S Ni Ni Ni S S Ni Ni Ni S S Ni Ni Ni S S Ni Ni Ni S S Ni Ni Ni S S Ni Ni Ni S S Ni Ni Ni S S Ni Ni Ni S S Ni Ni Pd Ge Pd Pd Ge Pd Pd Pd Ge Pd Ge Pd Pd Ge Pd Pd Pd Ge Pd Ge Pd Pd Ge Pd Pd Pd Ge Pd Ge Pd Pd Ge Pd Pd Pd Ge Pd Ge Pd Pd Ge Pd Pd Pd Ge Pd Ge Pd Pd Ge Pd Pd Pd Ge Pd Ge Pd Pd Ge Pd Pd Pd Ge Pd Ge Pd Pd Ge Pd Pd Pd Ge Pd Ge Pd Pd Ge Pd Pd Pd Ge Pd Ge Pd Pd Ge Pd Pd Pd Ge", "substrate_atoms": 125, "positions_from_the_learned_potential_A": [[-6.49, -3.51, 6.84], [-4.52, -2.8, 7.03], [-6.79, 0.07, 7.27], [-4.77, -0.76, 7.81], [-7.9, -4.23, 8.66], [-6.81, -0.73, 9.32], [-4.84, -5.67, 10.03], [-6.91, -2.84, 10.1], [-4.92, -3.56, 10.78], [-7.91, -1.39, 11.48], [-6.91, -3.55, 12.22], [-4.92, -2.83, 12.9], [-6.95, -5.66, 12.94], [-4.96, -0.72, 13.62], [-7.96, -4.22, 14.35], [-6.97, -0.72, 15.08], [-4.94, -5.67, 15.76], [-7.01, -2.83, 15.77], [-4.99, -3.55, 16.46], [-8.05, -1.42, 17.21], [-6.98, -3.61, 17.87], [-5.06, -2.78, 18.56], [-6.85, -5.76, 18.47], [-5.37, -0.76, 19.28], [-8.14, -4.7, 19.76], [-6.49, 2.15, 6.84], [-4.52, 2.86, 7.03], [-10.81, -5.59, 7.27], [-8.79, -6.42, 7.81], [-7.9, 1.43, 8.66], [-10.83, -6.39, 9.32], [-4.84, -0.01, 10.03], [-6.91, 2.82, 10.1], [-4.92, 2.1, 10.78], [-7.91, 4.27, 11.48], [-6.91, 2.11, 12.22], [-4.92, 2.83, 12.9], [-6.95, 0.0, 12.94], [-8.98, -6.38, 13.62], [-7.96, 1.44, 14.35], [-10.98, -6.37, 15.07], [-4.98, 0.01, 15.75], [-7.03, 2.85, 15.8], [-5.05, 2.12, 16.49], [-8.0, 4.36, 17.2], [-7.1, 2.17, 17.97], [-5.08, 2.8, 18.62], [-7.31, 0.06, 18.65], [-9.51, -6.75, 19.72], [-8.8, 1.44, 19.71], [-2.47, -3.51, 6.84], [-8.54, 2.86, 7.03], [-2.77, 0.07, 7.27], [-0.75, -0.76, 7.81], [-3.88, -4.23, 8.66], [-2.79, -0.73, 9.32], [-8.86, -0.01, 10.03], [-2.89, -2.84, 10.1], [-8.94, 2.1, 10.78], [-3.88, -1.39, 11.48], [-2.89, -3.55, 12.22], [-8.94, 2.83, 12.9], [-2.93, -5.66, 12.94], [-0.94, -0.72, 13.62], [-3.94, -4.22, 14.35], [-2.94, -0.71, 15.08], [-8.98, 0.02, 15.76], [-3.0, -2.82, 15.78], [-9.05, 2.17, 16.47], [-4.03, -1.38, 17.2], [-2.96, -3.53, 17.96], [-1.12, -2.52, 18.55], [-3.01, -5.67, 18.78], [-1.11, -0.47, 19.33], [-4.29, -4.27, 19.85], [-6.49, -9.17, 6.84], [-4.52, -8.46, 7.03], [-6.79, -5.59, 7.27], [-4.77, -6.42, 7.81], [-3.88, 1.43, 8.66], [-6.81, -6.39, 9.32], [-0.81, -0.01, 10.03], [-6.91, -8.5, 10.1], [-4.92, -9.22, 10.78], [-7.91, -7.05, 11.48], [-6.91, -9.21, 12.22], [-4.92, -8.49, 12.9], [-2.93, 0.0, 12.94], [-4.96, -6.38, 13.62], [-3.94, 1.44, 14.35], [-6.97, -6.39, 15.1], [-0.95, 0.03, 15.74], [-7.03, -8.49, 15.8], [-5.0, -9.18, 16.45], [-8.07, -7.08, 17.26], [-3.02, 2.08, 17.9], [-5.0, -8.53, 18.54], [-3.17, 0.0, 18.68], [-5.04, -6.55, 19.48], [-4.3, 1.31, 19.9], [-10.51, -3.51, 6.84], [-8.54, -2.8, 7.03], [-2.77, -5.59, 7.27], [-8.79, -0.76, 7.81], [-3.88, -9.89, 8.66], [-2.79, -6.39, 9.32], [-8.86, -5.67, 10.03], [-10.93, -2.84, 10.1], [-8.94, -3.56, 10.78], [-3.88, -7.05, 11.48], [-10.93, -3.55, 12.22], [-8.94, -2.83, 12.9], [-10.98, -5.66, 12.94], [-8.98, -0.72, 13.62], [-3.94, -9.87, 14.35], [-2.93, -6.37, 15.08], [-9.0, -5.68, 15.77], [-11.01, -2.82, 15.79], [-9.03, -3.57, 16.47], [-3.95, -7.03, 17.24], [-10.99, -3.56, 17.93], [-8.97, -2.99, 18.64], [-11.1, -5.62, 18.75], [-9.18, -1.02, 19.44], [-3.94, -9.58, 20.14], [-3.96, -9.51, 31.56], [-9.6, -3.48, 31.2], [-7.38, -4.78, 30.85], [-10.45, -5.35, 29.62], [-6.35, -2.92, 29.32], [-8.74, -3.26, 28.86], [-6.64, -4.7, 27.31], [-11.29, -3.75, 27.36], [-9.17, -5.11, 27.32], [-8.79, -3.28, 25.76], [-4.77, -9.71, 25.4], [-10.55, -5.33, 25.03], [-7.44, -4.65, 23.62], [-9.64, -3.19, 23.41], [-3.97, -9.39, 23.06], [-9.84, -5.11, 21.75], [-8.17, -2.81, 21.44], [-0.27, -0.06, 21.56], [-7.18, 4.07, 31.56], [-8.8, -6.87, 31.2], [-6.58, -8.18, 30.85], [-5.62, 2.57, 29.62], [-5.55, -6.31, 29.32], [-7.94, -6.65, 28.86], [-5.83, -8.09, 27.31], [-6.46, 4.17, 27.36], [-4.35, 2.81, 27.32], [-7.97, -6.61, 25.72], [-7.96, 3.9, 25.4], [-5.67, 2.59, 25.04], [-6.51, -8.11, 23.76], [-8.76, -6.76, 23.39], [-7.14, 4.09, 23.06], [-5.11, 2.73, 21.72], [-7.3, -6.57, 21.33], [-7.5, 2.16, 21.51], [-4.76, -6.11, 31.56], [-2.36, -5.74, 31.2], [-8.19, -1.39, 30.85], [-3.21, -7.62, 29.62], [-7.15, 0.48, 29.32], [-9.55, 0.14, 28.86], [-7.44, -1.3, 27.31], [-4.05, -6.01, 27.36], [-9.98, -1.72, 27.32], [-9.55, 0.11, 25.75], [-5.59, -6.23, 25.39], [-3.37, -7.6, 25.12], [-7.81, -1.45, 23.98], [-2.4, -5.94, 23.52], [-4.92, -5.94, 23.03], [-2.77, -7.41, 21.45], [-8.7, -0.01, 21.8], [-5.2, -7.84, 21.49], [-5.57, -2.72, 31.56], [-3.17, -2.34, 31.2], [-8.99, 2.01, 30.85], [-4.01, -4.22, 29.62], [-7.96, 3.87, 29.32], [-2.31, -2.12, 28.86], [-8.24, 2.09, 27.31], [-4.86, -2.62, 27.36], [-2.74, -3.98, 27.32], [-2.31, -2.11, 25.77], [-6.33, -3.0, 25.37], [-4.03, -4.21, 25.07], [-8.84, 2.0, 23.83], [-3.08, -2.28, 23.45], [-5.46, -2.79, 22.98], [-3.09, -4.21, 21.98], [-1.52, -2.12, 21.39], [-6.13, -4.42, 21.27], [-6.37, 0.68, 31.56], [-3.97, 1.05, 31.2], [-1.75, -0.25, 30.85], [-4.82, -0.82, 29.62], [-4.74, -9.71, 29.32], [-3.11, 1.27, 28.86], [-1.01, -0.17, 27.31], [-5.66, 0.78, 27.36], [-3.54, -0.58, 27.32], [-3.14, 1.26, 25.73], [-7.15, 0.55, 25.41], [-4.9, -0.88, 25.06], [-1.58, -0.27, 23.78], [-3.9, 1.12, 23.4], [-6.27, 0.64, 23.07], [-4.05, -0.74, 21.71], [-2.33, 1.37, 21.49], [-6.46, -1.1, 21.31]], "relaxed_positions_A": [[-6.49, -3.51, 6.84], [-4.52, -2.8, 7.03], [-6.79, 0.07, 7.27], [-4.77, -0.76, 7.81], [-7.9, -4.23, 8.66], [-6.81, -0.73, 9.32], [-4.84, -5.67, 10.03], [-6.91, -2.84, 10.1], [-4.92, -3.56, 10.78], [-7.91, -1.39, 11.48], [-6.91, -3.55, 12.22], [-4.92, -2.83, 12.9], [-6.95, -5.66, 12.94], [-4.96, -0.72, 13.62], [-7.96, -4.22, 14.35], [-6.97, -0.72, 15.09], [-4.95, -5.67, 15.77], [-7.01, -2.82, 15.77], [-5.0, -3.57, 16.45], [-8.05, -1.42, 17.22], [-7.0, -3.64, 17.85], [-5.08, -2.84, 18.55], [-7.02, -5.83, 18.64], [-5.3, -0.78, 19.28], [-8.01, -4.44, 19.9], [-6.49, 2.15, 6.84], [-4.52, 2.86, 7.03], [-10.81, -5.59, 7.27], [-8.79, -6.42, 7.81], [-7.9, 1.43, 8.66], [-10.83, -6.39, 9.32], [-4.84, -0.01, 10.03], [-6.91, 2.82, 10.1], [-4.92, 2.1, 10.78], [-7.91, 4.27, 11.48], [-6.91, 2.11, 12.22], [-4.92, 2.83, 12.9], [-6.95, 0.0, 12.94], [-8.98, -6.38, 13.62], [-7.96, 1.44, 14.35], [-10.97, -6.37, 15.06], [-4.97, -0.01, 15.76], [-7.01, 2.85, 15.79], [-5.04, 2.09, 16.49], [-7.99, 4.35, 17.19], [-7.08, 2.12, 17.92], [-5.1, 2.79, 18.64], [-7.27, 0.05, 18.68], [-9.17, -6.54, 19.47], [-8.61, 1.5, 19.76], [-2.47, -3.51, 6.84], [-8.54, 2.86, 7.03], [-2.77, 0.07, 7.27], [-0.75, -0.76, 7.81], [-3.88, -4.23, 8.66], [-2.79, -0.73, 9.32], [-8.86, -0.01, 10.03], [-2.89, -2.84, 10.1], [-8.94, 2.1, 10.78], [-3.88, -1.39, 11.48], [-2.89, -3.55, 12.22], [-8.94, 2.83, 12.9], [-2.93, -5.66, 12.94], [-0.94, -0.72, 13.62], [-3.94, -4.22, 14.35], [-2.94, -0.72, 15.08], [-8.99, 0.02, 15.77], [-2.99, -2.82, 15.78], [-9.04, 2.15, 16.45], [-4.02, -1.41, 17.2], [-2.96, -3.57, 17.94], [-1.1, -2.55, 18.54], [-3.03, -5.69, 18.77], [-1.08, -0.48, 19.33], [-4.18, -4.2, 19.93], [-6.49, -9.17, 6.84], [-4.52, -8.46, 7.03], [-6.79, -5.59, 7.27], [-4.77, -6.42, 7.81], [-3.88, 1.43, 8.66], [-6.81, -6.39, 9.32], [-0.81, -0.01, 10.03], [-6.91, -8.5, 10.1], [-4.92, -9.22, 10.78], [-7.91, -7.05, 11.48], [-6.91, -9.21, 12.22], [-4.92, -8.49, 12.9], [-2.93, 0.0, 12.94], [-4.96, -6.38, 13.62], [-3.94, 1.44, 14.35], [-6.96, -6.39, 15.09], [-0.94, 0.02, 15.75], [-7.02, -8.5, 15.8], [-5.01, -9.21, 16.47], [-8.05, -7.1, 17.23], [-3.02, 2.07, 17.93], [-5.0, -8.52, 18.56], [-3.16, -0.03, 18.72], [-5.06, -6.49, 19.49], [-4.27, 1.31, 19.93], [-10.51, -3.51, 6.84], [-8.54, -2.8, 7.03], [-2.77, -5.59, 7.27], [-8.79, -0.76, 7.81], [-3.88, -9.89, 8.66], [-2.79, -6.39, 9.32], [-8.86, -5.67, 10.03], [-10.93, -2.84, 10.1], [-8.94, -3.56, 10.78], [-3.88, -7.05, 11.48], [-10.93, -3.55, 12.22], [-8.94, -2.83, 12.9], [-10.98, -5.66, 12.94], [-8.98, -0.72, 13.62], [-3.94, -9.87, 14.35], [-2.93, -6.37, 15.08], [-8.98, -5.68, 15.77], [-11.02, -2.82, 15.79], [-9.03, -3.57, 16.45], [-3.97, -7.04, 17.24], [-10.99, -3.57, 17.92], [-8.98, -2.94, 18.62], [-11.05, -5.63, 18.76], [-9.15, -0.95, 19.44], [-3.9, -9.61, 20.13], [-3.9, -9.48, 31.62], [-9.55, -3.44, 31.26], [-7.33, -4.75, 30.91], [-10.39, -5.32, 29.68], [-6.29, -2.88, 29.38], [-8.69, -3.22, 28.92], [-6.58, -4.66, 27.37], [-11.24, -3.71, 27.42], [-9.12, -5.08, 27.38], [-8.72, -3.26, 25.81], [-4.71, -9.67, 25.43], [-10.52, -5.31, 25.09], [-7.33, -4.61, 23.68], [-9.59, -3.25, 23.49], [-3.9, -9.36, 23.05], [-9.78, -5.1, 21.72], [-8.18, -2.69, 21.56], [-0.2, -0.06, 21.58], [-7.12, 4.11, 31.62], [-8.74, -6.84, 31.26], [-6.53, -8.14, 30.91], [-5.57, 2.6, 29.68], [-5.49, -6.28, 29.38], [-7.88, -6.62, 28.92], [-5.78, -8.06, 27.37], [-6.41, 4.21, 27.42], [-4.29, 2.84, 27.38], [-7.92, -6.57, 25.77], [-7.89, 3.88, 25.45], [-5.58, 2.62, 25.08], [-6.53, -8.1, 23.73], [-8.71, -6.69, 23.43], [-7.07, 4.11, 23.11], [-4.98, 2.78, 21.78], [-7.23, -6.45, 21.35], [-7.37, 2.2, 21.57], [-4.71, -6.08, 31.62], [-2.31, -5.71, 31.26], [-8.13, -1.35, 30.91], [-3.15, -7.58, 29.68], [-7.1, 0.51, 29.38], [-9.49, 0.17, 28.92], [-7.39, -1.27, 27.37], [-4.0, -5.98, 27.42], [-9.92, -1.68, 27.38], [-9.5, 0.16, 25.82], [-5.54, -6.23, 25.46], [-3.32, -7.57, 25.16], [-7.77, -1.38, 24.05], [-2.27, -5.96, 23.56], [-4.84, -5.98, 23.11], [-2.78, -7.31, 21.42], [-8.64, 0.05, 21.79], [-5.17, -7.82, 21.5], [-5.51, -2.68, 31.62], [-3.11, -2.31, 31.26], [-8.94, 2.04, 30.91], [-3.96, -4.19, 29.68], [-7.9, 3.91, 29.38], [-2.25, -2.09, 28.92], [-8.19, 2.13, 27.37], [-4.8, -2.58, 27.42], [-2.69, -3.95, 27.38], [-2.25, -2.09, 25.81], [-6.27, -2.95, 25.42], [-4.01, -4.19, 25.12], [-8.79, 2.01, 23.86], [-3.01, -2.2, 23.48], [-5.39, -2.69, 23.05], [-3.08, -4.19, 22.11], [-1.45, -2.15, 21.43], [-6.0, -4.33, 21.38], [-6.32, 0.71, 31.62], [-3.92, 1.09, 31.26], [-1.7, -0.22, 30.91], [-4.76, -0.79, 29.68], [-4.69, -9.67, 29.38], [-3.06, 1.31, 28.92], [-0.95, -0.14, 27.37], [-5.61, 0.81, 27.42], [-3.49, -0.55, 27.38], [-3.07, 1.3, 25.77], [-7.1, 0.6, 25.46], [-4.82, -0.83, 25.12], [-1.49, -0.22, 23.83], [-3.81, 1.07, 23.42], [-6.18, 0.67, 23.11], [-3.98, -0.74, 21.64], [-2.26, 1.38, 21.49], [-6.4, -1.06, 21.34]], "largest_force_eV_per_A": 0.027}, "notes_on_the_results": {"warnings": ["Alone, the slab of Ni₃S₂ has rearranged, moving an atom of Ni by 2.4 Å. Its bare levels are that slab's, and the work is measured against it.", "The comparison with measurements ranked the pairs of endings by their works of separation less the learned potential's costs of cutting their faces, and wasn't repeated with this ranking.", "Another pair of endings ties with the first in this ranking, so its values could have come first."], "why_null": "Values of bare_work_function_eV, work_of_separation_J_per_m2, contact_potential_eV and other_endings that aren't known to be sound are left out."}, "run_times": ["structure search with the learned potential PET-MAD and D3 (215 atoms): 1,009 s on 16 vCPUs (AMD EPYC).", "r²SCAN+rVV10 relaxation of a slab in our DFT code, 7 runs (90 to 215 atoms): 123 to 1,445 s each on 16 vCPUs (Intel Xeon).", "r²SCAN+rVV10 single point of a slab in our DFT code, 3 runs (215 atoms): 443 to 1,175 s each on 60 vCPUs (AMD EPYC, Intel Xeon).", "r²SCAN+rVV10 single point of a slab in our DFT code, 4 runs (90 to 125 atoms): 191 to 380 s each on 16 vCPUs (Intel Xeon).", "r²SCAN+rVV10 single points of two or three slabs that differ in their far faces, for the ranking, in our DFT code, 2 runs (18 to 27 atoms): 94 to 114 s each on 16 vCPUs (Intel Xeon)."]}